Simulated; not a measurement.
{"material": "amorphous Si₆₁N₃₉ at 2.618 g/cm³", "family": "covalent amorphous films", "design": {"base": "Si", "second": "N", "second_percent": 39, "third": null, "third_percent": 0, "fourth": null, "fourth_percent": 0, "packing": 96}, "nominal_atomic_percent": {"N": 39.0, "Si": 61.0}, "method": "One cell of this glass, which learned potentials quenched from the melt and DFT then relaxed. One cell's values scatter about the glass's. Springs hindered gas molecules from forming while it was hot, and where there is Si they also hinder any O from bonding to C or H. The density is an input. So fast a quench leaves far more dangling bonds than a real film has, and the composition may really crystallise or unmix. VASP then calculated the cells in r²SCAN+rVV10 at one k-point, without spin. A cell counts as relaxed if no force is over 0.15 eV/Å. A learned potential proposes how the ions follow a strain or a field, and directions in which it slides are pinned. That can leave one cell's modulus a fifth too high. The moduli are Voigt's averages, an upper bound. Neighbours are counted within 0.4 Å of the sum of their covalent radii but not across four-membered rings, and their means are over the atoms other than hydrogen. The mean bond length averages each kind of bond's median, and leaves out bonds to hydrogen. The formation energy is from the elements' crystals and molecules, whose runs had their own cutoff and k-meshes, with no correction. The electrons' responses are plain r²SCAN's. The spectrum is of independent electrons on a finer mesh, with the empty bands raised by HSE06's shift. The index is at 633 nm, from ε∞ in a finite field, with that spectrum's dispersion. A defect's absorption can pull a cell's index below √ε∞.", "check_against_measurements": {"summary": "Against measurements on deposited films, at their measured densities, this method's mean error, and its root-mean-square error in a change, were: Young's modulus 15% high and 31% (9 cases, and 4 with no value); index 31% high and 76% (10 cases, and 7 with no value); dielectric constant κ 4% low and 23% (13 cases, and 1 with no value). Over amorphous materials of all sorts, they were 1% high and 2% for 50 bond lengths, and 1% high and 13% for 53 coordination numbers. The index did no better than predicting no change. No formation energy or thermal conductivity was compared.", "properties": {"Young's modulus": {"bar": "missed, with an error in a change of 31%, against a bar of 22% and 143% for predicting no change", "least_change_taken_as_resolved": "37%"}, "dielectric constant κ": {"bar": "missed, with an error in a change of 23%, against a bar of 15% and 40% for predicting no change", "least_change_taken_as_resolved": "27%"}, "mean bond length": {"bar": "missed, with an error in a change of 2.7% among films, against a bar of 2% and 22% for predicting no change", "least_change_taken_as_resolved": "4%"}, "mean coordination number": {"bar": "missed, with an error in a change of 13% (15% among films), against a bar of 10% and 69% for predicting no change", "least_change_taken_as_resolved": "17%"}}, "failed": {"refractive index": "an error in a change of 76%, against a bar of 3.5% and 18% for predicting no change"}}, "atoms_in_the_cell": {"N": 40, "Si": 62}, "density_g_per_cm3": 2.618, "youngs_modulus_gpa": 170.436, "mean_coordination": 3.588, "mean_bond_length_angstrom": 1.966, "formation_energy_ev_per_atom": -0.569, "pressure_gpa": -3.21, "bulk_modulus_gpa": 110.618, "shear_modulus_gpa": 68.547, "failures": [], "structure_from_the_learned_potential": {"cubic_cell_side_angstrom": 11.344, "positions_angstrom": {"N": [[7.661, 3.23, 3.848], [10.081, 4.168, 2.607], [10.018, 10.451, 4.194], [8.76, 1.025, 8.997], [5.465, 3.926, 6.779], [9.299, 9.995, 1.68], [7.818, 2.521, 6.677], [3.232, 3.108, 5.123], [6.341, 7.024, 1.693], [8.772, 5.617, 10.243], [9.76, 1.806, 4.881], [10.016, 1.371, 2.162], [6.674, 9.54, 1.796], [9.555, 2.865, 11.116], [3.196, 4.213, 2.638], [4.643, 3.611, 9.357], [0.662, 2.732, 0.849], [7.347, 3.499, 9.349], [4.556, 5.645, 4.538], [3.411, 2.655, 0.319], [4.889, 4.655, 0.642], [7.593, 4.344, 1.086], [2.99, 2.024, 7.845], [5.641, 8.266, 4.24], [0.139, 4.875, 10.433], [10.42, 0.179, 10.907], [0.259, 2.243, 9.282], [1.019, 2.18, 6.468], [7.828, 0.566, 0.366], [5.334, 2.113, 2.369], [7.11, 8.113, 10.521], [5.795, 1.531, 5.008], [2.631, 1.577, 2.62], [8.375, 7.987, 3.565], [7.665, 0.487, 3.164], [5.908, 1.484, 7.951], [0.651, 2.952, 3.788], [6.424, 6.001, 8.61], [4.495, 8.799, 0.619], [1.693, 4.524, 8.232]], "Si": [[9.595, 5.236, 5.709], [3.759, 4.094, 10.738], [0.122, 7.763, 2.334], [6.149, 8.385, 0.608], [5.852, 6.701, 5.068], [4.081, 4.508, 5.792], [1.186, 6.334, 3.824], [5.987, 11.042, 8.552], [3.569, 7.471, 8.174], [1.039, 7.16, 5.989], [4.174, 0.721, 2.581], [8.301, 4.026, 10.813], [10.998, 2.763, 2.249], [4.349, 3.355, 1.637], [2.781, 1.762, 6.161], [1.768, 5.235, 9.863], [5.791, 7.246, 7.494], [9.346, 0.64, 3.628], [4.057, 10.515, 0.652], [11.314, 7.846, 11.312], [9.262, 8.854, 7.766], [11.21, 3.215, 10.712], [6.936, 9.353, 7.165], [7.749, 11.32, 10.026], [1.823, 9.246, 5.008], [8.447, 9.116, 9.943], [4.489, 0.327, 4.902], [9.701, 9.059, 3.115], [5.956, 4.354, 8.503], [7.719, 2.174, 8.346], [8.676, 3.098, 5.317], [4.02, 11.111, 9.75], [11.196, 10.362, 7.819], [11.074, 4.628, 3.985], [5.337, 9.529, 5.445], [1.875, 9.95, 9.598], [2.526, 5.649, 7.125], [10.374, 6.151, 9.912], [1.874, 9.264, 2.458], [9.435, 1.27, 0.518], [10.083, 9.842, 0.11], [6.135, 2.367, 6.414], [7.19, 6.414, 10.126], [3.398, 9.33, 6.744], [8.137, 6.299, 4.161], [10.413, 6.763, 7.415], [8.344, 4.406, 2.671], [0.047, 10.707, 5.304], [7.747, 10.832, 1.733], [2.084, 1.738, 0.945], [1.737, 10.775, 0.541], [2.208, 7.583, 10.339], [4.362, 1.948, 8.863], [1.393, 2.8, 8.04], [3.414, 5.883, 3.149], [6.623, 1.886, 3.501], [6.78, 8.225, 2.946], [10.528, 0.768, 9.231], [6.343, 5.547, 0.761], [0.118, 1.706, 5.124], [3.248, 7.74, 1.276], [2.452, 3.013, 3.589]]}}, "structure_relaxed_by_dft": {"cubic_cell_side_angstrom": 11.344, "positions_angstrom": {"N": [[7.648, 3.234, 3.846], [10.08, 4.163, 2.627], [10.019, 10.438, 4.202], [8.745, 1.029, 9.014], [5.465, 3.933, 6.769], [9.297, 9.996, 1.694], [7.819, 2.538, 6.681], [3.238, 3.098, 5.116], [6.341, 7.024, 1.676], [8.775, 5.613, 10.263], [9.749, 1.809, 4.888], [10.002, 1.369, 2.175], [6.678, 9.535, 1.795], [9.541, 2.864, 11.131], [3.205, 4.198, 2.634], [4.655, 3.644, 9.354], [0.646, 2.718, 0.849], [7.342, 3.493, 9.353], [4.571, 5.633, 4.524], [3.381, 2.666, 0.289], [4.886, 4.642, 0.627], [7.594, 4.365, 1.097], [3.008, 2.052, 7.848], [5.611, 8.264, 4.25], [0.138, 4.869, 10.437], [10.409, 0.167, 10.91], [0.239, 2.252, 9.277], [1.031, 2.18, 6.46], [7.819, 0.571, 0.378], [5.325, 2.089, 2.357], [7.134, 8.105, 10.517], [5.787, 1.521, 5.012], [2.624, 1.573, 2.604], [8.356, 7.982, 3.555], [7.656, 0.481, 3.176], [5.903, 1.497, 7.941], [0.652, 2.925, 3.79], [6.513, 5.994, 8.557], [4.506, 8.818, 0.59], [1.696, 4.531, 8.233]], "Si": [[9.591, 5.253, 5.702], [3.737, 4.119, 10.724], [0.107, 7.739, 2.351], [6.157, 8.393, 0.59], [5.871, 6.694, 5.058], [4.071, 4.507, 5.796], [1.209, 6.336, 3.834], [5.957, 11.038, 8.546], [3.671, 7.422, 8.224], [1.026, 7.144, 6.002], [4.16, 0.695, 2.585], [8.285, 4.013, 10.813], [10.988, 2.753, 2.251], [4.344, 3.33, 1.616], [2.794, 1.758, 6.169], [1.769, 5.257, 9.861], [5.842, 7.224, 7.452], [9.338, 0.63, 3.635], [4.096, 10.535, 0.665], [11.34, 7.865, 0.001], [9.24, 8.883, 7.762], [11.194, 3.216, 10.719], [6.919, 9.358, 7.14], [7.709, 11.337, 10.037], [1.853, 9.238, 5.059], [8.446, 9.158, 9.948], [4.486, 0.306, 4.909], [9.701, 9.046, 3.117], [5.976, 4.366, 8.488], [7.695, 2.16, 8.347], [8.667, 3.11, 5.313], [4.051, 11.205, 9.81], [11.179, 10.39, 7.804], [11.094, 4.63, 3.99], [5.264, 9.514, 5.478], [1.953, 9.935, 9.453], [2.545, 5.656, 7.125], [10.386, 6.16, 9.964], [1.878, 9.243, 2.468], [9.428, 1.26, 0.521], [10.075, 9.818, 0.118], [6.135, 2.375, 6.404], [7.212, 6.415, 10.106], [3.377, 9.389, 6.908], [8.132, 6.304, 4.145], [10.4, 6.762, 7.436], [8.34, 4.419, 2.682], [0.052, 10.687, 5.309], [7.745, 10.832, 1.739], [2.071, 1.721, 0.926], [1.784, 10.76, 0.441], [2.194, 7.571, 10.334], [4.379, 1.985, 8.878], [1.394, 2.81, 8.042], [3.435, 5.87, 3.129], [6.613, 1.878, 3.503], [6.745, 8.225, 2.948], [10.516, 0.764, 9.24], [6.331, 5.547, 0.749], [0.103, 1.698, 5.135], [3.267, 7.737, 1.26], [2.458, 3.001, 3.585]]}}, "run_times": ["melt and quenches on learned NEPs in LAMMPS, and an anneal on PET-MAD-S 1.6, 6 runs (98 to 102 atoms): 2,502 to 2,880 s each on 4 vCPUs (Intel Xeon).", "r²SCAN+rVV10 relaxation in VASP, 6 runs (98 to 102 atoms): 345 to 908 s each on 16 vCPUs (AMD EPYC, Intel Xeon).", "r²SCAN response to a field in VASP, 4 runs (98 to 102 atoms): 1,590 to 2,392 s each on 16 vCPUs (AMD EPYC).", "r²SCAN+rVV10 force constants in VASP, 4 runs (98 to 102 atoms): 433 to 592 s each on 16 vCPUs (AMD EPYC, Intel Xeon).", "r²SCAN+rVV10 elastic constants in VASP, 6 runs (98 to 102 atoms): 695 to 1,142 s each on 16 vCPUs (AMD EPYC).", "HSE06 levels in VASP, 4 runs (98 to 102 atoms): 93 to 128 s each on 16 vCPUs (AMD EPYC).", "r²SCAN optical spectrum in VASP, 4 runs (98 to 102 atoms): 285 to 716 s each on 16 vCPUs (AMD EPYC, Intel Xeon)."]}